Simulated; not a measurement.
{"formula": "Co4IrGa5", "space_group": "P4/mmm", "property": "magnetic moments under pressure", "method": {"name": "r²SCAN, from cells of slightly less and more volume with the shape and atoms relaxed, at 0 K", "program": "dft", "known_error": "In our tests of r²SCAN on three strongly magnetic metals, the net moment's fall with pressure was within 12% of the measured one in two of them, but three times too small in YFe₂, and in 29 crystals whose d ln m/d ln V was 1 or more, another meta-GGA found no magnetic order in half, and typically differed by a factor of two in the rest."}, "notes": ["The values leave out spin–orbit coupling.", "The remaining notes are on the crystal's structure and ground state.", "r²SCAN puts the magnetic metals Cr, Fe and Co too low in energy beside many of their compounds, so one that has been made can seem unstable, most of all where that element is among its competing phases.", "r²SCAN can give a metal moments that are too large, or that the real one lacks, and can choose the wrong order."], "structure": {"cell": {"a": 2.922, "c": 14.192}, "sites": [["Co", "2g", 0, 0, 0.2071], ["Co", "2g", 0, 0, 0.4023], ["Ir", "1a", 0, 0, 0], ["Ga", "1d", 0.5, 0.5, 0.5], ["Ga", "2h", 0.5, 0.5, 0.1116], ["Ga", "2h", 0.5, 0.5, 0.3051]], "relaxed_in": "r²SCAN", "starting_structure": "a calculated one from the Alexandria database"}, "values": {"log_moment_slope_with_log_volume": 2.54, "hydrostatic_bulk_modulus_GPa": 194}, "ground_state": {"method": "r²SCAN", "program": "dft", "energy_above_hull_meV_per_atom": 26, "magnetic_order": "antiferromagnetic"}, "notes_on_the_results": {"notes": ["With 2% less and more volume (steps of 0.02 in ln V), and the shape and atoms relaxed, in the same magnetic order, the pressure changes by +4.09 and −3.69 GPa, which is a bulk modulus of 194 GPa. Each 1% of volume changes a by 0.36% and c by 0.29%.", "The integral of the spin density's size, which is 0.36 μB per atom, changes by −4.90% when squeezed and by +5.26% when stretched, so d ln m/d ln V is 2.54."]}, "run_times": {"this_property": ["r²SCAN relaxation in a fixed cell, 5 runs (10 atoms, 864 k-points, spin-polarised): from 38 s (2 steps) to 86 s (4 steps) on 16 vCPUs (Intel Xeon), summing to 4.7 min."]}}